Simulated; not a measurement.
{"fragment": "cyclo[CH2CH2CH2CHCH]", "formula": "C5H8", "face": "PtSi(011)", "about": "Part of a network of reactions for the thermal atomic layer deposition of PtSi on itself. The slab was cut from the crystal at rev-vdW-DF2's lattice (a = 5.657, b = 3.626, c = 5.967 Å), and is 8.2 Å thick, with its lowest 50% of atoms held and Si outermost. In rev-vdW-DF2 it had the lowest surface energy of 37 endings of 9 low-index faces that aren't polar, each in its smallest cell, at chemical potentials midway between those of the film's equilibria with its two neighbouring solids. In rev-vdW-DF2's tests of this slab with Cl, CO and an adatom, a finer k-mesh than the energies' moved an energy of adsorption by up to 0.02 eV (1.4%), and more held layers by 0.11 eV (9.7%), where the percentages are of those energies' mean size.", "method": "Plane-wave PAW DFT. rev-vdW-DF2 made the structures and vibrations, from starts that learned potentials proposed, and r²SCAN+rVV10, optB88-vdW and RPBE are single points on those structures. optB88-vdW is close kin to rev-vdW-DF2, so their agreement shows little, and RPBE has no dispersion, so it binds large fragments too weakly. A star marks what is adsorbed. Each fragment is alone in its cell on a clean face, where a film that grows is crowded and rough. Energies are electronic, with no zero-point energy unless they say so. The slab is Pt48Si48, with its lowest 48 atoms held, in a cell of 1.58 nm² by 25 Å, with a dipole correction. Its k-mesh is 2×2 shifted for structures and 2×2 shifted for energies, which are extrapolated from a Gaussian smearing of 0.2 eV. Each energy had a search for lower electronic states. rev-vdW-DF2's also tested for a magnet, and the other methods have spin only where it found one. Free molecules and solids were relaxed in rev-vdW-DF2 too, in cells and meshes of their own, and each method has one cutoff for them and the slab. Atoms count as bonded within 1.22 times the sum of their covalent radii plus 0.1 Å, and hollows of different stacking aren't told apart. Wavenumbers are with the slab held still, so by the reduced mass the stretch of a bond to one of its atoms is too low, by up to about half where that atom is much the lighter.", "search": "The learned potential PET-MAD relaxed 112 starts, which were made by docking it at random sites. It then tried 96 changes to the lowest. Another learned potential relaxed 144 more starts. DFT relaxed 4 of the proposed structures.", "known_errors": ["Against 9 binding energies of H, O and small molecules on Ru, Rh and Ir, derived from measurements, the mean absolute error was 0.33 eV (29% of the mean size) in rev-vdW-DF2, 0.49 (43%) in r²SCAN+rVV10, 0.33 (29%) in optB88-vdW and 0.29 (25%) in RPBE. In rev-vdW-DF2, all of them were too strong. RPBE's error is mostly that of NH₃ and two alkanes, which it binds too weakly or not at all. In rev-vdW-DF2, 7 differences between them of over 0.2 eV (0.61 on average) were 25% off, and 100% had the right sign. So rev-vdW-DF2 missed our pass mark (0.2 eV and 25%, with differences under 50% off and 85% right in sign). Trends between faces are barely tested. No measured case had a halogen, a precursor or a large ligand, or was on Mo or a compound.", "A random 75 early fragments were searched again, about three times as hard and from another seed. In rev-vdW-DF2 that found a state over 0.1 eV lower (3% of a mean formation energy) in 6 of them, by at most 0.8 eV. The larger ones among them had had about 50 to 65 starts on PET-MAD, where later ones have 112."], "adsorption_energy_eV": {"reaction": "cyclo[CH2CH2CH2CHCH](g) → cyclo[CH2CH2CH2CHCH]*", "rev-vdW-DF2": -1.84, "r²SCAN+rVV10": -2.18, "optB88-vdW": -1.85, "RPBE": -0.92, "range": "1.26 eV, 74% of their mean size (0.34 eV without RPBE)", "signs": "agree"}, "formation_energy_eV": {"reaction": "5 CH4(g) → cyclo[CH2CH2CH2CHCH]* + 6 H2(g)", "rev-vdW-DF2": 2.97, "r²SCAN+rVV10": 3.25, "optB88-vdW": 2.95, "RPBE": 4.45, "range": "1.50 eV, 44% of their mean size (0.30 eV without RPBE)", "signs": "agree"}, "desorption": {"about": "Whole, by detailed balance with an ideal gas, assuming that every collision sticks with no barrier, on 15 sites a nm². It may react sooner. The adsorbate's atoms vibrate harmonically on a rigid slab, with imaginary modes and those under 50 cm⁻¹ raised to that, which understates the entropy of what is loosely bound.", "°C": [200, 300, 400], "rev-vdW-DF2_zero_point_change_on_adsorbing_eV": 0.05, "free_energy_of_adsorption_at_10_Pa_eV": {"rev-vdW-DF2": [-0.44, -0.15, 0.13], "r²SCAN+rVV10": [-0.77, -0.49, -0.21], "optB88-vdW": [-0.45, -0.16, 0.12], "RPBE": [0.48, 0.76, 1.04]}, "log10_rate_constant_per_s": {"rev-vdW-DF2": [-0.7, 2.6, 4.9], "r²SCAN+rVV10": [-4.2, -0.3, 2.4], "optB88-vdW": [-0.8, 2.5, 4.8], "RPBE": [9.1, 10.7, 11.7], "range": [13.3, 11.0, 9.3], "range_without_RPBE": [3.5, 2.9, 2.5]}}, "in_rev-vdW-DF2": {"bonded": "C to 1 Si (×2)", "bonds_to_the_slab_Å": {"C1–Si(s)": [1.95], "C3–Si(s)": [1.94]}, "own_bonds_Å": {"C1–C3": 1.59, "C3–C5": 1.56, "C5–C8": 1.53, "C1–C11": 1.55, "C8–C11": 1.53}, "bader_charge_e": -1.1, "bader_charges_e": {"C1": -0.6, "C3": -0.61, "C5": 0.04, "C8": 0.04, "C11": 0.04}, "work_function_eV": {"clean": 5.07, "with_it": 4.64}, "largest_move_of_a_slab_atom_Å": 0.24, "wavenumbers_cm-1": "59 69 140 180 266 292 436 545 573 671 792 838 853 891 908 982 1002 1021 1039 1060 1135 1169 1176 1219 1227 1271 1287 1297 1426 1434 1447 2913 2922 2926 2937 2958 2965 2971 2992", "structure_Å": "C1 0.00 0.00 1.76; H2 -0.89 0.53 2.14; C3 1.25 0.98 1.75; H4 0.98 1.89 2.31; C5 2.40 0.22 2.46; H6 2.51 0.61 3.48; H7 3.37 0.34 1.96; C8 1.95 -1.24 2.50; H9 2.45 -1.82 3.29; H10 2.18 -1.73 1.54; C11 0.43 -1.16 2.69; H12 0.19 -0.90 3.74; H13 -0.08 -2.11 2.46; Si(s) -0.46 -0.65 -0.01; Si(s) 1.69 1.64 -0.02"}, "run_times": ["a search for a fragment's poses with the learned potential PET-MAD (109 atoms): 582 s on 16 vCPUs (AMD EPYC).", "relaxations with a learned potential, and not DFT (109 atoms): 22 s on one shared H100.", "rev-vdW-DF2 relaxation of a slab, 5 runs (96 to 109 atoms): 43 to 648 s each on 16 vCPUs (AMD EPYC, Intel Xeon).", "rev-vdW-DF2 single point on a slab, with a search for lower electronic states, 3 runs (96 to 109 atoms): 25 to 556 s each on 16 vCPUs (AMD EPYC, Intel Xeon).", "r²SCAN+rVV10 single point on a slab, with a search for lower electronic states, 2 runs (96 to 109 atoms): 137 to 531 s each on 16 vCPUs (AMD EPYC, Intel Xeon).", "optB88-vdW single point on a slab, with a search for lower electronic states, 2 runs (96 to 109 atoms): 42 to 45 s each on 16 vCPUs (AMD EPYC).", "RPBE single point on a slab, with a search for lower electronic states, 2 runs (96 to 109 atoms): 25 to 31 s each on 16 vCPUs (AMD EPYC).", "rev-vdW-DF2 force constants of an adsorbate by finite differences in the DFT code, 3 runs (109 atoms): 560 to 998 s each on 16 vCPUs (AMD EPYC, Intel Xeon)."]}